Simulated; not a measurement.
{"step": "AlH(CH3)I* → Al(CH3)I* + H*", "face": "Al₃Ti(110)", "about": "Part of a network of reactions for the thermal atomic layer deposition of Al3Ti on itself. The slab was cut from the crystal at rev-vdW-DF2's lattice (a = 3.833, c = 8.610 Å), and is 8.1 Å thick, with its lowest 57% of atoms held and Al outermost. In rev-vdW-DF2 it had the lowest surface energy of 23 endings of 9 low-index faces that aren't polar, each in its smallest cell, at chemical potentials midway between those of the film's equilibria with its two neighbouring solids. In rev-vdW-DF2's tests of this slab with Cl, CO and an adatom, a finer k-mesh than the energies' moved an energy of adsorption by up to 0.03 eV (1.9%), a wider cell (where the site was the same) by 0.007 eV (0.5%), and more held layers by 0.07 eV (4.5%), where the percentages are of those energies' mean size.", "method": "Plane-wave PAW DFT in our DFT code. rev-vdW-DF2 made the structures and vibrations, from starts that learned potentials proposed, and r²SCAN+rVV10, optB88-vdW and RPBE are single points on those structures. optB88-vdW is close kin to rev-vdW-DF2, so their agreement shows little, and RPBE has no dispersion, so it binds large fragments too weakly. A star marks what is adsorbed. Each fragment is alone in its cell on a clean face, where a film that grows is crowded and rough. Energies are electronic, with no zero-point energy unless they say so. The slab is Al66Ti18, with its lowest 48 atoms held, in a cell of 1.40 nm² by 25 Å, with a dipole correction. Its k-mesh is 2×2 shifted for structures and 3×3 shifted for energies, which are extrapolated from a Gaussian smearing of 0.2 eV. Each energy had a search for lower electronic states. rev-vdW-DF2's also tested for a magnet, and the other methods have spin only where it found one. Wavenumbers are with the slab held still, so by the reduced mass the stretch of a bond to one of its atoms is too low, by up to about half where that atom is much the lighter. Reactants and products are each at their lowest found, and apart, from runs that aren't among those timed here. Free molecules and solids were relaxed in rev-vdW-DF2 too, in cells and meshes of their own, and each method has one cutoff for them and the slab. Atoms count as bonded within 1.22 times the sum of their covalent radii plus 0.1 Å, and hollows of different stacking aren't told apart.", "search": "The learned potential PET-MAD began 18 scans and 40 guesses with the bonds half made, and refined the lowest, which it also tried at 24 other places. Another learned potential climbed from 32 copies of the lowest tops. DFT tried 4 of the lowest paths, and a lower one may exist. Moves between sites and conformers are taken to be faster than the step. One calculator jumped between all these structures, which is the likely cause of any warning on its trajectory's energy.", "known_errors": ["Against 15 barriers of small molecules on Ru, Rh, Ir and NiAl, derived from measurements (three are those of functionals that match molecular beams, one of them RPBE), the mean absolute error was 0.41 eV (46% of the mean size) in rev-vdW-DF2, 0.50 (55%) in r²SCAN+rVV10, 0.35 (39%) in optB88-vdW and 0.16 (18%) in RPBE. On average rev-vdW-DF2 put the 7 from the gas 0.56 eV (77%) too low, the 5 splittings on the surface 0.29 eV (31%) too low and the 3 recombinations 0.28 eV (22%) too high. In rev-vdW-DF2, 29 differences between them of over 0.2 eV (0.87 on average) were 58% off, and 86% had the right sign. So rev-vdW-DF2 missed our pass mark (0.2 eV and 25%, with differences under 50% off and 85% right in sign). RPBE met it. Trends between faces are barely tested. No measured case had a halogen, a precursor or a large ligand, or was on Mo or a silicide.", "In all 26 whole reactions that were checked against tabulated enthalpies (of metal halides, carbonyls and RuO₄), all four methods put the way from the gaseous precursor to the film too far uphill, by a mean 1.6 to 1.9 eV a molecule (47% to 57% of the mean size). Their spread doesn't show this error, and how it's shared among the steps is unknown.", "A random 162 steps were searched again on PET-MAD alone, about three times as hard and from another seed. In rev-vdW-DF2 its top was over 0.1 eV lower (about 14% of a typical barrier) in 24, and that much higher in 11. Only 10 of the lower ones were converged saddles that lead to the products, and those were at most 0.5 eV lower.", "As a test of the program alone, VASP made r²SCAN+rVV10 single points on the same structures for 1099 steps of smaller fragments without spin. Its barriers differed from our DFT code's by a mean 0.004 eV (0.6% of their mean size), and by at most 0.03."], "outcome": "The top is a saddle that was converged on DFT's forces, with a negative curvature along its mode. DFT relaxations from its two sides gave the structures before and after it. Those could stop at 0.05 eV/Å, so either may be a shelf and no true minimum.", "top_above_the_reactants_eV": {"r²SCAN+rVV10": 0.39, "optB88-vdW": 0.38, "RPBE": 0.36}, "top_above_the_free_molecule_eV": {"r²SCAN+rVV10": -1.71, "optB88-vdW": -1.51, "RPBE": -0.85, "signs": "agree"}, "reaction_energy_eV": {"rev-vdW-DF2": -0.01, "r²SCAN+rVV10": 0.0, "optB88-vdW": 0.03, "RPBE": 0.05, "range": "0.06 eV, of values near zero (0.04 eV without RPBE)", "signs": "too near zero to tell"}, "rates": {"about": "By transition-state theory, at kT/h over the highest in free energy of the top and the two sides, with no tunnelling, diffusion or count of equivalent paths. Where two fragments meet, a constant is per site, and is to be multiplied by both coverages. The adsorbate's atoms vibrate harmonically on a rigid slab, with imaginary modes and those under 50 cm⁻¹ raised to that, which understates the entropy of what is loosely bound.", "°C": [200, 300, 400], "forward": {"rev-vdW-DF2_zero_point_change_to_the_top_eV": -0.06, "rev-vdW-DF2_prefactor_over_the_top_at_300_°C_per_s": "1.0e+13", "log10_rate_constant_per_s": {"rev-vdW-DF2": [9.7, 10.3, 10.8], "r²SCAN+rVV10": [9.4, 10.1, 10.6], "optB88-vdW": [9.5, 10.2, 10.6], "RPBE": [9.7, 10.4, 10.8], "range": [0.3, 0.3, 0.2], "range_without_RPBE": [0.3, 0.2, 0.2]}}, "backward": {"rev-vdW-DF2_zero_point_change_to_the_top_eV": -0.05, "rev-vdW-DF2_prefactor_over_the_top_at_300_°C_per_s": "1.3e+13", "log10_rate_constant_per_s": {"rev-vdW-DF2": [9.6, 10.3, 10.7], "r²SCAN+rVV10": [9.4, 10.1, 10.6], "optB88-vdW": [9.8, 10.5, 10.9], "RPBE": [10.3, 10.8, 11.2], "range": [0.9, 0.7, 0.6], "range_without_RPBE": [0.4, 0.4, 0.3]}}, "from_the_gas": {"about": "Of an ideal gas that is trapped at every collision, and then either leaves or takes this step, on 15 sites a nm².", "collisions_per_site_and_s_at_10_Pa": [6200.0, 5600.0, 5200.0], "log10_chance_per_collision": {"rev-vdW-DF2": [0.0, 0.0, 0.0], "r²SCAN+rVV10": [0.0, 0.0, 0.0], "optB88-vdW": [0.0, 0.0, 0.0], "RPBE": [0.0, 0.0, 0.0], "range": [0.0, 0.0, 0.0], "range_without_RPBE": [0.0, 0.0, 0.0]}}}, "in_rev-vdW-DF2": {"apart": {"AlH(CH3)I*": "Al to 4 Al and 1 Ti; H to 1 Al; I to 1 Al", "Al(CH3)I*": "Al to 4 Al and 1 Ti; I to 1 Al", "H*": "H to 2 Al and 1 Ti"}, "along_the_path": {"before": {"parting_Al1–H6_Å": 1.83, "bonded": "Al to 4 Al and 1 Ti; H to 1 Al; I to 1 Al"}, "top": {"eV_against_the_top_on_the_structures_mesh": 0.0, "parting_Al1–H6_Å": 3.06, "bonded": "Al to 4 Al and 1 Ti; H to 1 Al; I to 1 Al"}, "after": {"eV_against_the_top_on_the_structures_mesh": -0.1, "parting_Al1–H6_Å": 3.61, "bonded": "Al to 4 Al and 1 Ti; H to 2 Al; I to 1 Al"}}, "at_the_top": {"bonds_to_the_slab_Å": {"Al1–Ti(s)": [2.68], "Al1–Al(s)": [2.87, 2.93, 2.94, 2.95], "H6–Al(s)": [1.67], "I7–Al(s)": [2.77]}, "own_bonds_Å": {"Al1–C2": 1.98, "C2–H3": 1.1, "C2–H4": 1.1, "C2–H5": 1.1, "Al1–I7": 2.87}, "bader_charge_e": -1.2, "bader_charges_e": {"Al1": 0.94, "C2": -0.72, "H3": 0.01, "H4": 0.01, "H5": -0.01, "H6": -0.72, "I7": -0.71}, "work_function_eV": {"clean": 4.3, "with_it": 4.5}, "d_band_centre_of_the_bonded_atoms_when_clean_eV": 1.23, "largest_move_of_a_slab_atom_Å": 0.1, "wavenumbers_cm-1": "443i 21 32 69 87 100 136 151 187 206 394 601 620 650 1164 1388 1391 1505 2924 2999 3008", "structure_Å": "Al1 0.00 0.00 1.40; C2 -1.02 0.45 3.03; H3 -0.45 1.16 3.65; H4 -1.20 -0.45 3.63; H5 -2.00 0.90 2.79; H6 2.37 1.94 1.49; I7 1.93 -1.62 2.76; Ti(s) 0.12 0.03 -1.28; Al(s) -1.25 -2.15 -0.04; Al(s) 1.48 2.17 0.09; Al(s) 1.53 -2.13 0.07; Al(s) -1.26 2.23 -0.06"}}, "notes": ["No barrier was sought between the gas and its adsorbed state."], "run_times": ["a search for a fragment's poses with the learned potential PET-MAD (91 atoms): 407 s on 16 vCPUs (AMD EPYC).", "a search for a step's saddles with the learned potential PET-MAD (91 atoms): 537 s on 16 vCPUs (AMD EPYC).", "rev-vdW-DF2 search for a saddle and its ends in our DFT code, with the learned potential PET-MAD choosing the steps, 2 runs (91 atoms): 486 to 503 s each on 16 vCPUs (AMD EPYC, Intel Xeon).", "rev-vdW-DF2 relaxation of a slab in our DFT code (84 atoms): 22 s on 16 vCPUs (AMD EPYC).", "rev-vdW-DF2 single point on a slab in our DFT code, with a search for lower electronic states, 3 runs (84 to 91 atoms): 16 to 228 s each on 16 vCPUs (AMD EPYC).", "r²SCAN+rVV10 single point on a slab in our DFT code, with a search for lower electronic states, 2 runs (84 to 91 atoms): 87 to 350 s each on 16 vCPUs (AMD EPYC, Intel Xeon).", "optB88-vdW single point on a slab in our DFT code, with a search for lower electronic states, 2 runs (84 to 91 atoms): 23 to 53 s each on 16 vCPUs (AMD EPYC).", "RPBE single point on a slab in our DFT code, with a search for lower electronic states, 2 runs (84 to 91 atoms): 21 to 168 s each on 16 vCPUs (AMD EPYC, Intel Xeon).", "searches for saddles and their ends with a learned potential, and not DFT (91 atoms): 22 s on one shared H100.", "rev-vdW-DF2 force constants of an adsorbate by finite differences in our DFT code, 2 runs (91 atoms): 185 to 350 s each on 16 vCPUs (AMD EPYC, Intel Xeon)."]}